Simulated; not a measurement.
{"formula": "K2ScNpS4", "space_group": "P2/m", "property": "effective masses", "method": {"name": "r²SCAN+rVV10 without spin–orbit coupling or phonons, as the bare bands' conductivity masses, averaged over each edge's carriers at 300 K", "program": "The DFT code and BoltzTraP2 26.3.1", "known_error": "We have no test on magnets or on f bands, whose masses depend strongly on the functional."}, "notes": ["A carrier's mass is the harmonic mean over directions.", "The distance to the next band is the least at one k-point, among the states within 0.1 eV of the edge.", "A density-of-states mass is that of one band with both spins which would hold as many carriers.", "The moments are held in their order, which a real crystal may have lost at 300 K. Another order, even of nearly the same energy, can halve or double a heavy mass.", "In reality an actinide's 5f bands are much changed by spin–orbit coupling and by correlation, which are left out, so the figures for any edge that is made of them are only a rough guide.", "Coordinates of k are in the reciprocal axes of the conventional cell.", "The remaining notes are on the crystal's structure and ground state.", "A partly filled 5f shell has several states in r²SCAN, and a calculation can end in one that is up to 0.1 eV per atom above the lowest, with another gap and another ranking of the magnetic orders.", "The ground state's moments on neptunium are the spins alone, without the orbital moments that spin–orbit coupling brings. The real moments on neptunium, and their order, may be quite different, or they may vanish.", "r²SCAN puts the filled 5f levels of neptunium too high and the empty ones too low, so the real gap may be much wider than r²SCAN's.", "With spin–orbit coupling a gap in r²SCAN+rVV10 is usually too narrow, so it needn't be nearer the real one than the gap without.", "r²SCAN+rVV10 can choose the wrong magnetic order, or give one to a crystal that really has none."], "caution": "Some of these results are doubtful; see the notes after them.", "structure": {"cell": {"a": 6.904, "b": 3.98, "c": 7.591, "beta": 107.53}, "sites": [["K", "1a", 0, 0, 0], ["K", "1e", 0.5, 0.5, 0], ["Sc", "1f", 0, 0.5, 0.5], ["Np", "1g", 0.5, 0, 0.5], ["S", "2m", 0.2172, 0, 0.6969], ["S", "2n", 0.2479, 0.5, 0.2965]], "relaxed_in": "r²SCAN+rVV10", "starting_structure": "a calculated one from the Alexandria database"}, "values": {"electron_mass_mₑ": 0.49, "electron_masses_by_direction_mₑ": {"along b": 0.38, "at 6° from a": 0.39, "at 6° from the normal to the ab plane": 1.1}, "electron_density_of_states_mass_mₑ": 0.48, "effective_density_of_conduction_states_at_300_K_per_cm3": 8.4e+18, "conduction_bottom_at": "zone-boundary point k = (0.5, 0.5, −0.5)", "distance_to_the_next_conduction_band_of_its_spin_eV": 0.06, "distance_to_the_conduction_bottom_of_the_other_spin_eV": 0.23, "hole_mass_mₑ": 0.45, "hole_masses_by_direction_mₑ": {"along b": 0.18, "at 4° from a": 1.2, "at 4° from the normal to the ab plane": 8.9}, "hole_density_of_states_mass_mₑ": 0.58, "effective_density_of_valence_states_at_300_K_per_cm3": 1.1e+19, "valence_top_at": "Γ", "distance_to_the_next_valence_band_of_its_spin_eV": 0.35, "distance_to_the_valence_top_of_the_other_spin_eV": 2.23}, "ground_state": {"method": "r²SCAN+rVV10", "program": "dft", "energy_above_hull_meV_per_atom": 22, "magnetic_order": "ferromagnetic", "kind_of_order_is_decided_in_this_method": false}, "notes_on_the_results": {"notes": ["Spin–orbit coupling, which is left out, takes much of r²SCAN+rVV10's gap, so the real masses may be far from these, and even several times lighter.", "The gap of these bands, 0.13 eV, is well under HSE06's, 1.23, so a light band's mass is probably too light.", "The remaining notes are on the crystal's structure and ground state.", "The magnetic order is undecided, since the lowest states are too close to rank with confidence.", "The gap depends on the order: in r²SCAN+rVV10 and on the same k-points, another state, with opposed spins and no net moment, has a gap that is 0.12 eV wider."]}, "run_times": {"this_property": ["r²SCAN+rVV10 single point with band energies, 5 runs (8 atoms, 288 k-points, spin-polarised): from 3.5 min (bands at 80 k-points) to 7.9 min (bands at 252 k-points) on 16 vCPUs, summing to 28 min.", "BoltzTraP2, band interpolation and Boltzmann transport (8 atoms, 6 bands, 591 irreducible k-points): 7 s on 4 vCPUs (AMD EPYC).", "Together these used 7.4 vCPU-hours."]}}